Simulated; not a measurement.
{"formula": "Na3LiNp2O6", "space_group": "P-1", "property": "band gap", "method": {"name": "HSE06, without phonons or spin–orbit coupling", "program": "dft", "known_error": "We have no test on such magnets, and in our tests on four magnetic dioxides of actinides HSE06 missed the measured gap by 0.3 eV on average."}, "notes": ["Whether the gap is direct is judged in the zone of the magnetic cell, which is twice as large as the crystal's primitive cell and folds its bands.", "Spin–orbit coupling, which is left out, splits a partly filled f shell, and may change this gap markedly.", "The remaining notes are on the crystal's structure and ground state.", "A partly filled 5f shell has several states in r²SCAN, and a calculation can end in one that is up to 0.1 eV per atom above the lowest, with another gap and another ranking of the magnetic orders. An order of the 5f electrons can distort a crystal far more here than it really does: in our tests it strained a cubic one by 3.5%.", "The ground state's moments on neptunium are the spins alone, without the orbital moments that spin–orbit coupling brings. The real moments on neptunium, and their order, may be quite different, or they may vanish.", "r²SCAN puts the filled 5f levels of neptunium too high and the empty ones too low, so the real gap may be much wider than r²SCAN's, as it was by 1.5 to 2 eV in our tests of three dioxides.", "r²SCAN can choose the wrong magnetic order, or give one to a crystal that really has none."], "caution": "The crystal's structure or ground state is in some doubt; see the notes after the results.", "structure": {"cell": {"a": 5.821, "b": 5.882, "c": 10.17, "alpha": 84.59, "beta": 73.69, "gamma": 80.35}, "sites": [["Na", "1a", 0, 0, 0], ["Na", "1h", 0.5, 0.5, 0.5], ["Na", "2i", 0.1685, 0.4782, 0.8275], ["Na", "2i", 0.3232, 0.0151, 0.6729], ["Li", "2i", 0.2855, 0.7424, 0.2597], ["Np", "2i", 0.0829, 0.2502, 0.4162], ["Np", "2i", 0.4157, 0.252, 0.0834], ["O", "2i", 0.0645, 0.1485, 0.2133], ["O", "2i", 0.1153, 0.3905, 0.607], ["O", "2i", 0.2466, 0.6075, 0.0315], ["O", "2i", 0.258, 0.8869, 0.4569], ["O", "2i", 0.3967, 0.1121, 0.8852], ["O", "2i", 0.4274, 0.3714, 0.2861]], "relaxed_in": "r²SCAN", "starting_structure": "a calculated one from the Alexandria database"}, "values": {"band_gap_eV": 3.29, "gap_type": "direct", "least_direct_gap_eV": 3.29, "band_gap_with_spin_orbit_eV": null}, "ground_state": {"method": "r²SCAN", "program": "dft", "energy_above_hull_meV_per_atom": 21, "band_gap_eV": 1.31, "band_gap_with_spin_orbit_eV": 1.19, "magnetic_order": "antiferromagnetic"}, "notes_on_the_results": {"notes": ["HSE06 with spin–orbit coupling isn't set up here for magnets. The change that the coupling makes in r²SCAN would leave a gap of 3.17 eV, but what it does to this partly filled shell there needn't hold in HSE06.", "The remaining notes are on the crystal's structure and ground state.", "The crystal's relaxation began in space group C2/m with 12 atoms in the primitive cell, and didn't keep that symmetry.", "The ground state's band edges weren't searched for again with spin–orbit coupling, so its gap with that may be too wide."]}, "run_times": {"this_property": ["HSE06 single point with band energies, 2 runs (48 atoms, 12 k-points, bands at 6 k-points, spin-polarised): 22 to 64 min each on 32 vCPUs.", "PBEsol+U single point, 2 runs (48 atoms, 6 k-points, spin-polarised): 29 s to 10 min each on 4 vCPUs (AMD EPYC).", "PBEsol+U search for the lowest filling of the orbitals (48 atoms, 6 k-points, spin-polarised, light settings): 11 min on 16 vCPUs (AMD EPYC).", "Together these used 50 vCPU-hours."]}}